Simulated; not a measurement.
{"formula": "MnPt4", "space_group": "C2/m", "property": "orbital make-up of the electronic states", "method": {"name": "r²SCAN, with Löwdin's projections of the states", "program": "our DFT code", "known_error": "In our tests on 61 crystals, our DFT code and VASP agreed within 0.05 eV on a centre and 1 point on a share nine times in ten, but another choice of orbitals often changes a share by 10 to 60% of itself, and typically moves a centre by 0.1 eV, or by 0.3 for an early metal's d and 0.7 for a metal's p."}, "notes": ["Our DFT code projects the states on free atoms' orbitals, made orthogonal by Löwdin's method, and our own script averages over energy, so counts and shares are approximate.", "A shell's centre is the mean energy of the middle 80% of its filled states, over all its element's atoms, and its marks are the means around their 10% and 90% points. Its count includes its share of the bonds, so a formally empty shell has one too.", "Energies are from the Fermi level, and states are counted down to −12 eV. A shell may have gaps between its marks, so its centre is a mean and needn't be a level. Weight in a distant band can pull a mark far out, and the centre too.", "Densities of states are of both spins, and are converged to about 5%, except beside narrow peaks and in dips. Those at the Fermi level are averaged over about 0.1 eV, so beside a steep edge they take in its tail.", "The rest of the states lies in shells that aren't named, such as most elements' outer s, or in no orbital, as between the atoms. Most metals' empty p shells aren't projected on, so their neighbours' counts and shares take in part of that weight.", "These states are calculated without spin–orbit coupling, which would split Pt 5d.", "The remaining notes are on the crystal's structure and ground state.", "r²SCAN can give a metal moments that are too large, or that the real one lacks, and can choose the wrong order."], "caution": "The crystal's structure or ground state is in some doubt; see the notes after the results.", "values": {"filled_shells": {"Mn 3d": {"electrons_per_atom": 5.5, "centre_eV": -2.89, "lower_mark_eV": -5.2, "upper_mark_eV": -1.0}, "Pt 5d": {"electrons_per_atom": 9.0, "centre_eV": -3.42, "lower_mark_eV": -6.0, "upper_mark_eV": -0.8}}, "states_at_the_fermi_level_per_eV_per_atom": 0.82, "mean_states_per_eV_per_atom_in_ranges_from_the_fermi_level": {"−1.5 to 0 eV": 1.14, "−0.3 to 0 eV": 0.85, "0 to 0.3 eV": 0.74, "0 to 1.5 eV": 0.44}, "shares_at_the_fermi_level_percent": {"Pt 5d": 85, "Mn 3d": 5, "the rest": 10}, "states_at_the_fermi_level_per_eV_per_atom_of_its_element": {"Mn 3d": 0.22, "Pt 5d": 0.87}}, "structure": {"cell": {"a": 14.203, "b": 3.912, "c": 5.524, "beta": 101.09}, "sites": [["Mn", "4i", 0.3996, 0, 0.2007], ["Pt", "2a", 0, 0, 0], ["Pt", "2c", 0, 0, 0.5], ["Pt", "4i", 0.1957, 0, 0.5999], ["Pt", "4i", 0.2004, 0, 0.1001], ["Pt", "4i", 0.4006, 0, 0.7044]], "relaxed_in": "r²SCAN", "starting_structure": "a calculated one from the Alexandria database"}, "ground_state": {"method": "r²SCAN", "program": "our DFT code", "energy_above_hull_meV_per_atom": 13, "magnetic_order": "antiferromagnetic"}, "notes_on_the_results": {"notes": ["Within 1.5 eV of the Fermi level the density of states, per eV and atom and averaged over about 0.1 eV, is highest (1.34) at −0.95 eV. Within 1.5 eV of the Fermi level it is lowest (0.26) at the upper end of that range.", "The remaining notes are on the crystal's structure and ground state.", "The crystal's relaxation began in space group Imma with 10 atoms in the primitive cell, and didn't keep that symmetry.", "Against the structure on which the magnetic orders were first compared, the lowest one's relaxation strains the crystal by up to 10.2% and shifts atoms by up to 0.57 Å."]}, "run_times": {"this_property": ["Our DFT code, r²SCAN single point with density of states (40 atoms, 243 k-points, 1,445-point k-mesh for the density of states, spin-polarised): 32 min on 16 vCPUs (Intel Xeon)."]}}